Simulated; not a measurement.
{"formula": "Li4MnSc3S8", "space_group": "R-3m", "property": "magnetocrystalline anisotropy and orbital moments", "method": {"name": "r²SCAN with spin–orbit coupling, in the projected form, by second variation, summed by tetrahedra", "program": "dft", "known_error": "On 20 ferromagnetic metals in our tests, given their measured structures and orders, it had the measured easy direction for 16 and the anisotropy constant within a factor of two for 10, but another order can reverse its sign. r²SCAN has no unique form for spins that can tilt. On 60 random magnets with small cells, in the DFT code but with smearing, older PAW data and coarser k-meshes, the spin–orbit part in its multicollinear form, which we trust less, differed from the projected form's by a median of 21%, and had the other sign for 6. In the projected form, second variation came within 10% of self-consistent runs for 56 of the 58 of those that had both."}, "notes": ["The anisotropy is for 0 K, and includes the dipolar energy.", "The remaining notes are on the crystal's structure and ground state.", "Without a U, r²SCAN can turn an insulating sulfide or selenide with moments into a metal, as r²SCAN did GaV₄S₈ in our tests, though most such metals had no gap in HSE06 either.", "r²SCAN can give a metal moments that are too large, or that the real one lacks, and can choose the wrong order."], "caution": "The crystal's structure or ground state is in some doubt; see the notes after the results.", "values": {"anisotropy_constant_MJ_per_m3": 0.003, "anisotropy_energy_meV_per_magnetic_atom": 0.0053, "easy_axis": "c", "direction_is_clear_of_the_k_point_error": true, "spin_magnetisation_T": 0.17}, "structure": {"cell": {"a": 7.304, "c": 18.192}, "sites": [["Li", "3a", 0, 0, 0], ["Li", "9e", 0.5, 0, 0], ["Mn", "3b", 0, 0, 0.5], ["Sc", "9d", 0.5, 0, 0.5], ["S", "6c", 0, 0, 0.247], ["S", "18h", 0.1625, 0.8375, 0.579]], "relaxed_in": "r²SCAN", "starting_structure": "a calculated one from the Alexandria database"}, "ground_state": {"method": "r²SCAN", "program": "dft", "energy_above_hull_meV_per_atom": 20, "magnetic_order": "ferromagnetic"}, "notes_on_the_results": {"notes": ["Spin–orbit coupling is added to the collinear state by second variation. In r²SCAN the spin moments within atomic spheres are Mn 3.87 μB.", "The easy axis is c. Spins at right angles to it, along a, cost 0.0053 meV per magnetic atom more, so K = 0.0030 MJ/m³, to within about 0.0002 from the k-points and how they are summed.", "In meV per magnetic atom, the energy along a less that along c is made of +0.0054 from spin–orbit coupling in second variation with smearing, +0.0001 from removing the smearing and −0.0002 from the dipolar fields between the atoms (without a sample's shape). Half the change in each element's spin–orbit energy is Li +0.0000, Mn −0.0006, Sc +0.0000, S +0.0059. That splits what two elements cause together equally between them, and would add up to the first part if second order were exact.", "Orbital moments projected on orthogonalised (Löwdin) atomic orbitals are all under 0.002 μB.", "The anisotropy field 2|K|/M would be 0.046 T and the hardness 0.37, but no field, magnetic hardness or energy product is given as a value where μ₀M is under 0.2 T.", "The dipolar part is summed over the spin density of the run without spin–orbit coupling. It leaves out each atom's field on itself, taking an atom to be all the points that lie nearest to it. With touching spheres as the atoms, it would be +0.0003 meV per magnetic atom, in place of −0.0002.", "In its projected form, r²SCAN sees the spin density only along the direction that is being tested, so a tilt of the spins away from that direction has no exchange field.", "The finest k-mesh has 1,000 points. The directions' energies are summed on it by tetrahedra, which have no smearing but converge more slowly with the k-mesh. The density, the spin and orbital moments and the elements' shares have a Gaussian smearing of 0.1 eV. The PAW data and the cutoff, of 528 eV, are the defaults of the DFT code.", "The remaining notes are on the crystal's structure and ground state.", "The Mn ions lie on a symmetry axis and, by a rough count from the net moment, may have their d level partly filled. Uniform strains that split it led to no clearly lower state, but no run started from a Jahn–Teller distortion that alternates from ion to ion. So r²SCAN could have missed a gap that needs such a distortion, or an order of the orbitals or charges.", "The ground state's Fermi level lies about 0.5 eV below a gap of about 0.7 eV, with 1 hole between them for every 16 atoms."]}, "run_times": {"this_property": ["r²SCAN single point (16 atoms, 5×5×5 k-mesh, spin-polarised): 23 s on 4 vCPUs (Intel Xeon).", "NumPy and SciPy, dipolar sum over the spin density: 16 s on 4 vCPUs (Intel Xeon).", "r²SCAN single point with force-theorem magnetic anisotropy, continued from the converged state (16 atoms, 5×5×5 k-mesh, 10×10×10 k-mesh for the non-self-consistent bands, spin-polarised): 3.6 min on 4 vCPUs (Intel Xeon).", "Together these used 17 vCPU-minutes."]}}